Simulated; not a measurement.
{"formula": "AgInP2Se6", "space_group": "P-31c", "property": "dielectric response", "method": {"name": "r²SCAN perturbation theory for the field, and r²SCAN+rVV10 finite displacements for the vibrations, at 0 K", "program": "dft"}, "notes": ["In our tests on crystals that have gaps under 1.5 eV and no Pb or Bi, the electronic permittivity was up to 40% off.", "The indices and the reflectance, at normal incidence, hold well below the gap and above the vibrations, and the polarisability is by Clausius and Mossotti's relation. A single permittivity is a mean over directions, and the single index and the reflectance follow from the mean electronic permittivity. The principal indices are listed lowest first, and the birefringence is their spread.", "Tensors have x along a and y in the plane of a and b, and a Born tensor is that of the atom at its site's listed position, with a row for each direction of the field.", "The listed frequencies are harmonic, at Γ and transverse, with each degenerate set given once. Stability away from Γ wasn't calculated.", "The remaining notes are on the crystal's structure and ground state.", "r²SCAN+rVV10 puts Cu's and Ag's filled d levels too high, so such a compound's gap is typically 0.6 to 1.1 eV too narrow, and can close."], "caution": "Some of these results are doubtful; see the notes after them.", "structure": {"cell": {"a": 6.492, "c": 13.416}, "sites": [["Ag", "2c", "1/3", "2/3", 0.25], ["In", "2a", 0, 0, 0.25], ["P", "4f", "1/3", "2/3", 0.6656], ["Se", "12i", 0.0159, 0.3373, 0.6183]], "relaxed_in": "r²SCAN+rVV10", "starting_structure": "a measured one from the Crystallography Open Database"}, "values": {"static_permittivity": 12.9, "electronic_permittivity": 7.87, "ionic_permittivity": 5.05, "refractive_index": 2.81, "principal_refractive_indices": [2.421, 2.98, 2.98], "birefringence": 0.559, "reflectance_below_the_gap": 0.225, "electronic_polarisability_Å3_per_formula_unit": 40.7, "static_permittivity_tensor": [[16.0, 0, 0], [0, 16.0, 0], [0, 0, 6.67]], "electronic_permittivity_tensor": [[8.88, 0, 0], [0, 8.88, 0], [0, 0, 5.86]], "born_charges_e": [{"site": "Ag", "mean": 1.39, "tensor": [[1.66, 0, 0], [0, 1.66, 0], [0, 0, 0.86]]}, {"site": "In", "mean": 3.58, "tensor": [[4.25, 0, 0], [0, 4.25, 0], [0, 0, 2.24]]}, {"site": "P", "mean": 1.92, "tensor": [[2.7, -0.51, 0], [0.51, 2.7, 0], [0, 0, 0.36]]}, {"site": "Se", "mean": -1.47, "tensor": [[-1.46, -0.29, -0.08], [-0.29, -2.31, 0.17], [0, 0.08, -0.64]]}], "infrared_active_frequencies_cm-1": [23, 47, 64, 86, 99, 110, 127, 131, 156, 166, 200, 310, 427, 441], "permittivity_that_each_adds": [0.0, 0.1, 1.41, 0.16, 1.99, 0.09, 0.02, 0.05, 0.3, 0.38, 0.07, 0.02, 0.44, 0.02], "other_optical_frequencies_cm-1": [24, 25, 40, 49, 67, 94, 101, 106, 108, 114, 125, 129, 148, 151, 158, 169, 204, 216, 217, 310, 426, 439, 455, 457], "highest_polar_longitudinal_frequency_cm-1": 446}, "ground_state": {"method": "r²SCAN+rVV10", "program": "dft", "energy_above_hull_meV_per_atom": 0, "magnetic_order": "none"}, "notes_on_the_results": {"notes": ["The least direct gap is only 1.04 eV in r²SCAN, whose gaps are usually too narrow, so the electronic permittivity and the figures that follow from it may be too large. In our tests r²SCAN's ε∞ was 7% above measurement in GaAs, but 29% in Cu₂O, whose band edge has d states.", "Of the 5.05 that the ions add to the mean permittivity, 1.99 comes from the vibration at 99 cm⁻¹ (kinetic energy 53% Se and 45% In), 1.41 from that at 64 cm⁻¹ (67% Se and 27% Ag) and 0.44 from that at 427 cm⁻¹ (81% P and 19% Se). The polar vibrations' mean frequency, weighted by what each adds and taken over inverse squares, is 88 cm⁻¹.", "The lowest optical vibration's kinetic energy is 49% Ag, 33% Se and 17% In, and the highest one's 94% P.", "The structure's symmetry forbids piezoelectricity."], "on_the_method": {"known_error": "In our tests against measurements, in r²SCAN, electronic permittivities over 5, in transition metals' compounds, were typically 16% too high (12 crystals), and static ones under 20 in those compounds were 13% off (10, mostly measured at room temperature)."}}, "run_times": {"this_property": ["r²SCAN+rVV10 finite-difference Γ-point phonons with their ground state (20 atoms, 75 k-points): 11 s on one H100 GPU.", "r²SCAN DFPT permittivity and Born charges with their ground state (20 atoms, 75 k-points, further k-points of its own for the field's response): 7.2 min on 4 vCPUs (Intel Xeon 6975P-C).", "Together these used 29 vCPU-minutes and 11 s of an H100."]}}